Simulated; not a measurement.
{"formula": "InAlSb2", "space_group": "I-42d", "property": "point defect", "of": {"defect": "Fe on In's site"}, "method": {"name": "r²SCAN+rVV10 supercell at one k-point, searched from several starting structures in PBEsol, corrected for its size, and set against HSE06's band edges", "program": "VASP 6.6.1, with our DFT code for the band edges and the permittivity, and pydefect 0.10.1 for the correction", "known_error": "Twenty-nine levels of Ti to Cu, nearly all in tetrahedral semiconductors, were 0.2 eV from measured ones on average, but both in gaps of over 3.5 eV were 0.8 too high; formation energies were 0.5 eV off for Schottky and Frenkel pairs, nearly all in halides, and a like calculation of neutral oxygen vacancies was 0.8 eV off."}, "notes": ["Charges from +1 to −3 were calculated, in a supercell of 48 atoms whose images lie 11.8 Å apart. There, at one mean-value k-point, away from Γ, VASP relaxed 23 defect structures with PBEsol, and then, with r²SCAN+rVV10, the best at each charge that the defect held. A relaxation stops, often at its first step in the second functional, once it is predicted to gain under 4 meV more in the first or 8 meV in the second, and that gain is counted. One that runs out of steps may have up to 50 meV left. The size correction (after Kumagai and Oba) uses a static permittivity of 13.6 to 13.8 by axis.", "The remaining notes are on the crystal's structure and ground state.", "Without spin–orbit coupling, a narrow gap in r²SCAN+rVV10 of a compound of Sb, Te, Hg or Tl can be too wide as well as too narrow.", "With spin–orbit coupling a gap in r²SCAN+rVV10 is usually too narrow, so it needn't be nearer the real one than the gap without."], "caution": "Some of these results are doubtful; see the notes after them.", "structure": {"cell": {"a": 6.335, "c": 12.634}, "sites": [["In", "4a", 0, 0, 0], ["Al", "4b", 0, 0, 0.5], ["Sb", "8d", 0.271, 0.25, 0.125]], "relaxed_in": "r²SCAN+rVV10", "starting_structure": "a calculated one from the Alexandria database"}, "values": {"host_band_gap_eV": 1.33, "stable_charges": [0, -1, -2], "transition_levels": [{"charges": "0/-1", "above_valence_band_eV": 0.51, "below_conduction_band_eV": 0.82}, {"charges": "-1/-2", "above_valence_band_eV": 1.33, "below_conduction_band_eV": 0.0}], "formation_energy_with_fermi_level_at_valence_band_top_eV": {"+1": 2.08, "0": 1.43, "-1": 1.94, "-2": 3.27, "-3": 5.53}, "formation_energy_with_fermi_level_in_mid_gap_eV": 1.28, "growth_for_these_energies": {"favours_the_defect": "most", "chemical_potentials_from_elements_at_0_K_eV": {"Fe": -0.09, "In": -0.41}, "in_equilibrium_with": ["elemental Sb", "solid AlSb from the Materials Project", "solid Fe₃Al from our own calculations"]}, "unpaired_electrons": {"0": 5, "-1": 4, "-2": 3}, "capture_of_a_carrier": {"charge_before": 0, "captures": "electron", "zero_phonon_line_eV": 0.82, "relaxation_energy_eV": 0.07, "mean_phonon_energy_meV": null, "huang_rhys_factor": null, "classical_barrier_to_nonradiative_capture_eV": null, "emission_peak_if_radiative_eV": 0.75, "emission_width_at_300_K_eV": 0.14}}, "ground_state": {"method": "r²SCAN+rVV10", "program": "our DFT code", "energy_above_hull_meV_per_atom": 0, "magnetic_order": "none"}, "notes_on_the_results": {"notes": ["Aligned by the mean electrostatic potential, HSE06's valence-band top lies 0.17 eV below r²SCAN+rVV10's, and its conduction-band bottom 0.07 eV above r²SCAN+rVV10's, whose gap is 1.09 eV with the supercell's settings. These values leave out spin–orbit coupling, which narrows the ground state's gap by 0.20 eV. Unless it is said below, a deep level stays put while those edges move, so its depth changes by that edge's shift.", "At a charge of −1, with four unpaired electrons and 94% of the atoms' spin on one Fe, it has 4 Sb at 2.63 Å, where In had 4 Sb at 2.82 Å. At a charge of −2, with three unpaired electrons and 95% of the atoms' spin on one Fe, it has 4 Sb at 2.58 Å, where In had 4 Sb at 2.82 Å. At a charge of 0, with five unpaired electrons and 86% of the atoms' spin on one Fe, it has 4 Sb at 2.63 Å, where In had 4 Sb at 2.82 Å.", "At a charge of 0 the defect can capture an electron from the conduction-band bottom, which frees 0.82 eV. The atoms then move, by 1.1 amu^½ Å in mass-weighted distance, and give 0.07 eV to phonons, so the emission peaks at 0.75 eV. Of that relaxation, 0.03 eV is the correction for the cell's size, mostly for the ions' polarisation beyond it. The motion and its forces are only those within the cell. They relax too little within the cell for the phonons' energy to be told from noise, but by a classical estimate the band is 0.14 eV wide at half its height at 300 K. As it came, that energy is 29 meV, for a Huang–Rhys factor of 2.4, which is only for information. The two states' parabolas cross 2.0 eV up, which is the classical barrier to capture without light. Any error in HSE06's gap passes into these energies. This isn't the light of a transition within Fe's own d or f shells, which wasn't calculated. With so little relaxation the barrier can't be told from noise either. In our tests in GaN, this method's emission peaks were 0.15 to 0.9 eV too low.", "Where Fe has a partly filled d or f shell, its levels are less sure, since r²SCAN misplaces such a shell. That near the conduction-band bottom, and at so high a charge, (−1/−2) may not lie in the gap at all, given the error of the correction for the cell's size.", "At a charge of +1 and −3, where it isn't stable, the last carriers may be the band's own, which only so small a cell holds near the defect. The level (−1/−2) lies inside r²SCAN's own conduction band, and would leave the gap if it moved with that edge to HSE06's. Only the nearest neighbours are listed, so longer bonds may be left out."]}, "run_times": {"this_property": ["Our DFT code, r²SCAN single point, 2 runs (8 atoms): 6 s (36 k-points) and 11 s (147 k-points) on 4 vCPUs (AMD EPYC).", "Our DFT code, r²SCAN single point with band energies, 3 runs (8 atoms): from 6 s (36 k-points, bands at 7 k-points) to 11 s (36 k-points, bands at 39 k-points) on 4 vCPUs (AMD EPYC), summing to 26 s.", "Our DFT code, HSE06 single point with band energies (8 atoms, 75 k-points, bands at 2 k-points): 57 s on 16 vCPUs (AMD EPYC).", "Our DFT code, r²SCAN DFPT Γ-point phonons, permittivity and Born charges with their ground state (8 atoms, 5×5×5 k-mesh, further k-points of its own for the field's response): 41 s on 16 vCPUs (AMD EPYC).", "pydefect, finite-size charge corrections, 26 runs: 1 to 3 s each on 4 vCPUs (AMD EPYC), summing to 55 s.", "Its runs, timed or not, include those on the perfect crystal, and any on an element, but not those behind its hull of competing phases."]}}